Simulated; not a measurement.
{"series": "Sn adatoms at steps of Ni", "what_changes": "the step", "about": "These values are gathered from the members' own records, and the series may have further members that aren't given here. A pair of members is compared in the methods that have both. The methods disagree on it if two put it in opposite orders, each by more than any stated margin, and it's otherwise too close to tell if one is within that margin. Signs are counted likewise. A percentage is null where the mean size is within the margin. Agreement between methods doesn't show that they're right.", "quantities": [{"quantity": "barrier for hopping along the step's foot, in eV", "methods_and_checks": ["Plane-wave PAW in the DFT code. Sites and paths were searched on a learned potential that was corrected to each member's first method, and were converged in every semilocal one, while any hybrid's values are single points. The steps lie only four to six rows apart, and wider terraces weren't tried. That, the slab's thinness and its k-mesh can each move a small value by a large part of itself. A barrier for hopping is the highest saddle on the lowest route that was found from the adatom's lowest site to a copy of it, less that site's energy. Against 5 measured barriers along steps, r²SCAN+rVV10's median error is 35% (0.27 eV), and against 10 measured Ehrlich–Schwoebel barriers it is 0.15 eV (120% of their mean size), with 0.68 eV the worst. PBEsol's are 39% and 136%, and RPBE's 30% and 98%. Always guessing the median measured value would err by 18% and 0.05 eV (44%), so both miss our marks. It was noticed afterwards that one measured descent probably counts from a trap at the step's brink. Counted so, r²SCAN+rVV10's median error falls to 0.10 eV (85%), which still misses. Real steps have kinks, at which descent can be easier."], "members": [{"member": "a B step (with a triangular microfacet) of Ni(111)", "RPBE": 0.275, "r²SCAN+rVV10": 0.33}, {"member": "a close-packed step of Ni(100)", "RPBE": 0.272, "r²SCAN+rVV10": 0.385}, {"member": "an A step (with a square microfacet) of Ni(111)", "RPBE": 0.237, "r²SCAN+rVV10": 0.276}], "agreement": {"margin": 0.02, "r²SCAN+rVV10 against RPBE": {"on_each_member's_sign": {"agree": 3, "disagree": 0}, "on_each_pair's_order": {"agree": 2, "disagree": 0, "too_close_to_tell": 1}, "mean_difference": 0.069, "mean_absolute_difference_as_percent_of_the_mean_size": 26.4, "mean_absolute_difference_in_changes_between_members_as_percent_of_their_mean_size": 194.7}}}, {"quantity": "Ehrlich–Schwoebel barrier, by a hop, in eV", "methods_and_checks": ["Plane-wave PAW in the DFT code. Sites and paths were searched on a learned potential that was corrected to each member's first method, and were converged in every semilocal one, while any hybrid's values are single points. The steps lie only four to six rows apart, and wider terraces weren't tried. That, the slab's thinness and its k-mesh can each move a small value by a large part of itself. An Ehrlich–Schwoebel barrier is the descent's saddle less that of the terrace's hop. Against 5 measured barriers along steps, r²SCAN+rVV10's median error is 35% (0.27 eV), and against 10 measured Ehrlich–Schwoebel barriers it is 0.15 eV (120% of their mean size), with 0.68 eV the worst. PBEsol's are 39% and 136%, and RPBE's 30% and 98%. Always guessing the median measured value would err by 18% and 0.05 eV (44%), so both miss our marks. It was noticed afterwards that one measured descent probably counts from a trap at the step's brink. Counted so, r²SCAN+rVV10's median error falls to 0.10 eV (85%), which still misses. Real steps have kinks, at which descent can be easier."], "members": [{"member": "a B step (with a triangular microfacet) of Ni(111)", "RPBE": 0.496}, {"member": "a close-packed step of Ni(100)", "RPBE": 0.353, "r²SCAN+rVV10": 0.592}, {"member": "an A step (with a square microfacet) of Ni(111)", "RPBE": 0.409}]}, {"quantity": "Ehrlich–Schwoebel barrier, by exchange, in eV", "methods_and_checks": ["Plane-wave PAW in the DFT code. Sites and paths were searched on a learned potential that was corrected to each member's first method, and were converged in every semilocal one, while any hybrid's values are single points. The steps lie only four to six rows apart, and wider terraces weren't tried. That, the slab's thinness and its k-mesh can each move a small value by a large part of itself. An Ehrlich–Schwoebel barrier is the descent's saddle less that of the terrace's hop. Against 5 measured barriers along steps, r²SCAN+rVV10's median error is 35% (0.27 eV), and against 10 measured Ehrlich–Schwoebel barriers it is 0.15 eV (120% of their mean size), with 0.68 eV the worst. PBEsol's are 39% and 136%, and RPBE's 30% and 98%. Always guessing the median measured value would err by 18% and 0.05 eV (44%), so both miss our marks. It was noticed afterwards that one measured descent probably counts from a trap at the step's brink. Counted so, r²SCAN+rVV10's median error falls to 0.10 eV (85%), which still misses. Real steps have kinks, at which descent can be easier."], "members": [{"member": "a B step (with a triangular microfacet) of Ni(111)", "RPBE": 0.305}, {"member": "a close-packed step of Ni(100)", "RPBE": 0.456, "r²SCAN+rVV10": 0.581}, {"member": "an A step (with a square microfacet) of Ni(111)", "RPBE": 0.514}]}, {"quantity": "energy at the step's foot, from the terrace, in eV", "methods_and_checks": ["Plane-wave PAW in the DFT code. Sites and paths were searched on a learned potential that was corrected to each member's first method, and were converged in every semilocal one, while any hybrid's values are single points. The steps lie only four to six rows apart, and wider terraces weren't tried. That, the slab's thinness and its k-mesh can each move a small value by a large part of itself. It is negative where the step's foot binds the adatom more strongly than the terrace does. It wasn't checked against measurements."], "members": [{"member": "a B step (with a triangular microfacet) of Ni(111)", "RPBE": -0.552}, {"member": "a close-packed step of Ni(100)", "RPBE": -0.309, "r²SCAN+rVV10": -0.377}, {"member": "an A step (with a square microfacet) of Ni(111)", "RPBE": -0.657, "r²SCAN+rVV10": -0.854}]}, {"quantity": "adsorption energy at the step's foot, in eV", "methods_and_checks": ["Plane-wave PAW in the DFT code. Sites and paths were searched on a learned potential that was corrected to each member's first method, and were converged in every semilocal one, while any hybrid's values are single points. The steps lie only four to six rows apart, and wider terraces weren't tried. That, the slab's thinness and its k-mesh can each move a small value by a large part of itself. An adsorption energy is from the clean slab and the free atom, and is negative where the atom binds. Against 26 measured adsorption energies of metal atoms, nearly all on metals, r²SCAN+rVV10's median error is 26% (0.53 eV; always guessing the measured median gives 15%), and it binds too strongly in 21. That misses our mark of 10%."], "members": [{"member": "a B step (with a triangular microfacet) of Ni(111)", "RPBE": -4.198, "r²SCAN+rVV10": -5.084}, {"member": "a close-packed step of Ni(100)", "RPBE": -4.32, "r²SCAN+rVV10": -5.251}, {"member": "an A step (with a square microfacet) of Ni(111)", "RPBE": -4.331, "r²SCAN+rVV10": -5.185}], "agreement": {"margin": 0.02, "r²SCAN+rVV10 against RPBE": {"on_each_member's_sign": {"agree": 3, "disagree": 0}, "on_each_pair's_order": {"agree": 2, "disagree": 0, "too_close_to_tell": 1}, "mean_difference": -0.89, "mean_absolute_difference_as_percent_of_the_mean_size": 20.8, "mean_absolute_difference_in_changes_between_members_as_percent_of_their_mean_size": 57.9}}}]}